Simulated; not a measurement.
{"formula": "Na3Sr3SbAs2", "space_group": "P-62m", "property": "Bader charges", "method": {"name": "r²SCAN+rVV10, with Bader's analysis of the density", "program": "our DFT code", "known_error": "In our tests on over 100 crystals, our DFT code's and VASP's mean charges of an element differed by 0.01 e in the median, and by about 0.3 e at most, in perchlorates, where our DFT code's match a calculation with all the electrons."}, "notes": ["A Bader charge is not an oxidation state: in a salt it's usually smaller, and in an alloy it also counts how the atoms share the space.", "Our own script averages the atoms' charges, and gives any maximum of the density on a bond between two like atoms of a non-metal or metalloid to those atoms.", "The values leave out spin–orbit coupling.", "The remaining notes are on the crystal's structure and ground state.", "The gap in r²SCAN+rVV10 is typically 20 to 30% too narrow, by our tests."], "structure": {"cell": {"a": 7.908, "c": 4.672}, "sites": [["Na", "3f", 0.2503, 0, 0], ["Sr", "3g", 0.5712, 0, 0.5], ["Sb", "1b", 0, 0, 0.5], ["As", "2c", "1/3", "2/3", 0]], "relaxed_in": "r²SCAN+rVV10", "starting_structure": "a calculated one from the Open Quantum Materials Database"}, "values": {"mean_charges_e": {"Na": 0.77, "Sr": 1.38, "Sb": -2.17, "As": -2.13}, "mean_basin_volumes_Å3": {"Na": 9.9, "Sr": 22.2, "Sb": 59.8, "As": 48.4}}, "ground_state": {"method": "r²SCAN+rVV10", "program": "our DFT code", "energy_above_hull_meV_per_atom": 10, "magnetic_order": "none"}, "run_times": {"this_property": ["Our DFT code, r²SCAN+rVV10 single point with Bader charges (9 atoms, 200 k-points): 22 s on 4 vCPUs (Intel Xeon)."]}}